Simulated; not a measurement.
{"formula": "CrMn4Co10Si5", "space_group": "R-3m", "property": "magnetocrystalline anisotropy and orbital moments", "method": {"name": "r²SCAN with spin–orbit coupling, in the projected form, by second variation, summed by tetrahedra", "program": "dft", "known_error": "On 20 ferromagnetic metals in our tests, given their measured structures and orders, it had the measured easy direction for 16 and the anisotropy constant within a factor of two for 10, but another order can reverse its sign. r²SCAN has no unique form for spins that can tilt. On 60 random magnets with small cells, in the DFT code but with smearing, older PAW data and coarser k-meshes, the spin–orbit part in its multicollinear form, which we trust less, differed from the projected form's by a median of 21%, and had the other sign for 6. In the projected form, second variation came within 10% of self-consistent runs for 56 of the 58 of those that had both."}, "notes": ["The anisotropy is for 0 K, and includes the dipolar energy. We haven't tested the orbital moments against measurements.", "An element's sites are numbered as they come in the structure.", "The remaining notes are on the crystal's structure and ground state.", "r²SCAN can give a metal moments that are too large, or that the real one lacks, and can choose the wrong order."], "values": {"anisotropy_constant_MJ_per_m3": -0.067, "anisotropy_energy_meV_per_magnetic_atom": -0.0061, "easy_plane_at_right_angles_to": "c", "direction_is_clear_of_the_k_point_error": true, "field_that_turns_it_out_of_the_plane_T": 0.13, "spin_magnetisation_T": 1.28, "orbital_moments_μB": {"spins along c": {"Cr": -0.007, "Mn1": 0.014, "Mn2": 0.015, "Co1": 0.023, "Co2": 0.023, "Co3": 0.022, "Co4": 0.022, "Co5": 0.023}, "spins along a": {"Cr": -0.006, "Mn1": 0.015, "Mn2": 0.014, "Co1": 0.022, "Co2": 0.023, "Co3": 0.024, "Co4": 0.022, "Co5": 0.022}}}, "structure": {"cell": {"a": 3.949, "c": 48.37}, "sites": [["Cr", "3a", 0, 0, 0], ["Mn", "6c", 0, 0, 0.2], ["Mn", "6c", 0, 0, 0.4], ["Co", "6c", 0, 0, 0.0499], ["Co", "6c", 0, 0, 0.15], ["Co", "6c", 0, 0, 0.2501], ["Co", "6c", 0, 0, 0.3499], ["Co", "6c", 0, 0, 0.4499], ["Si", "3b", 0, 0, 0.5], ["Si", "6c", 0, 0, 0.1002], ["Si", "6c", 0, 0, 0.3002]], "relaxed_in": "r²SCAN", "starting_structure": "a calculated one from the Materials Project"}, "ground_state": {"method": "r²SCAN", "program": "dft", "energy_above_hull_meV_per_atom": 0, "magnetic_order": "ferromagnetic"}, "notes_on_the_results": {"notes": ["Spin–orbit coupling is added to the collinear state by second variation. In r²SCAN the spin moments within atomic spheres are Cr 1.99, Mn1 3.10, Mn2 3.07, Co1 1.08, Co2 1.10, Co3 1.11, Co4 1.05, Co5 1.08, Si1 −0.07, Si2 −0.06, Si3 −0.06 μB. The magnetic atoms are taken to be those of Cr, Mn1, Mn2, Co1, Co2, Co3, Co4 and Co5.", "The spins lie in the plane at right angles to c. Along c they cost 0.0061 meV per magnetic atom more, so K = −0.067 MJ/m³, to within about 0.004 from the k-points and how they are summed.", "In meV per magnetic atom, the energy along a less that along c is made of −0.0048 from spin–orbit coupling in second variation with smearing, −0.0008 from removing the smearing and −0.0005 from the dipolar fields between the atoms (without a sample's shape). Half the change in each element's spin–orbit energy is Cr +0.0001, Mn −0.0007, Co −0.0041, Si −0.0001. That splits what two elements cause together equally between them, and would add up to the first part if second order were exact.", "Orbital moments are means over a site's atoms, projected on orthogonalised (Löwdin) atomic orbitals, in second variation, and positive where parallel to the atom's spin.", "As a magnet it has no easy axis, and so no magnetic hardness.", "The dipolar part is summed over the spin density of the run without spin–orbit coupling. It leaves out each atom's field on itself, taking an atom to be all the points that lie nearest to it.", "In its projected form, r²SCAN sees the spin density only along the direction that is being tested, so a tilt of the spins away from that direction has no exchange field.", "The finest k-mesh has 1,600 points. The directions' energies are summed on it by tetrahedra, which have no smearing but converge more slowly with the k-mesh. The density, the spin and orbital moments and the elements' shares have a Gaussian smearing of 0.1 eV. The PAW data and the cutoff, of 561 eV, are the defaults of the DFT code."]}, "run_times": {"this_property": ["r²SCAN single point (20 atoms, 200 k-points, spin-polarised): 55 s on 8 vCPUs (Intel Xeon).", "NumPy and SciPy, dipolar sum over the spin density: 18 s on 8 vCPUs (Intel Xeon).", "r²SCAN single point with force-theorem magnetic anisotropy, continued from the converged state, 2 runs (20 atoms, 200 k-points, spin-polarised): 2.4 min and 8.9 min (1,600-point k-mesh for the non-self-consistent bands) on 8 vCPUs (Intel Xeon).", "Together these used 1.7 vCPU-hours."]}}